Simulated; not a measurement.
{"formula": "LaMnF7", "space_group": "P2_1/c", "property": "refractive index and optical absorption", "method": {"name": "r²SCAN+U by independent particles, moved to HSE06's gap, without excitons, local fields, phonons or spin–orbit coupling", "program": "dft", "known_error": "We have no test on magnets, and in our tests on 54 other crystals with direct gaps over 1.2 eV, it missed the refractive index measured below the gap by 3% on average."}, "notes": ["In a magnet one shift for all transitions is crude, and those within an ion's own shell, which colour many such crystals, are missing. r²SCAN+U misplaces the f levels of La, so the transitions from or to them are unreliable.", "The onsets share the error of HSE06's gap. In our tests on 44 magnetic insulators of 3d metals, HSE06 missed the measured gap, mostly an edge of absorption, by 0.7 eV on average, and was usually too wide.", "Coordinates of k are in the reciprocal axes of the conventional cell.", "The remaining notes are on the crystal's structure and ground state.", "In our tests on five chlorides and bromides, the gap in r²SCAN with a U was up to 1.5 eV too narrow. We have tested no fluoride, whose gap may be several eV too narrow.", "r²SCAN+U can choose the wrong magnetic order, or give one to a crystal that really has none."], "caution": "The crystal's structure or ground state is in some doubt; see the notes after the results.", "structure": {"cell": {"a": 9.113, "b": 5.428, "c": 12.212, "beta": 118.92}, "sites": [["La", "4e", 0.1904, 0.238, 0.2619], ["Mn", "4e", 0.2768, 0.7436, 0.042], ["F", "4e", 0.0407, 0.6297, 0.7237], ["F", "4e", 0.0506, 0.7372, 0.954], ["F", "4e", 0.2673, 0.5616, 0.163], ["F", "4e", 0.2713, 0.0198, 0.1225], ["F", "4e", 0.2888, 0.5728, 0.4234], ["F", "4e", 0.2848, 0.0358, 0.4638], ["F", "4e", 0.4969, 0.2387, 0.3675]], "relaxed_in": "r²SCAN+U (U = 1.7 eV on Mn)", "starting_structure": "a guess, made by putting other elements into another crystal's structure, and relaxing or resizing it with learned potentials"}, "values": {"refractive_index_at_long_wavelengths": 1.6, "electronic_permittivity": 2.55, "refractive_index_at_589_nm": 1.62, "refractive_index_at_589_nm_by_polarisation": {"along b": 1.61, "nearly perpendicular to the ab plane": 1.62, "at 8° from a": 1.63}, "birefringence_at_long_wavelengths": 0.017, "birefringence_at_589_nm": 0.018, "abbe_number": 39, "onset_of_direct_absorption_at_1_per_μm_eV": 5.46, "onset_above_band_gap_eV": 0.07, "onset_of_direct_absorption_at_10_per_μm_eV": 5.96, "direct_absorption_at_589_nm_per_μm": 0, "efficiency_of_an_ideal_solar_cell_0.5_μm_thick_by_direct_absorption_percent": 0.0}, "ground_state": {"method": "r²SCAN+U", "program": "dft", "energy_above_hull_meV_per_atom": 0, "magnetic_order": "antiferromagnetic", "kind_of_order_is_decided_in_this_method": false}, "notes_on_the_results": {"notes": ["Every transition is moved up by 1.57 eV, which makes the least direct gap 5.39 eV, as in HSE06. That is also its band gap, to within 0.02 eV.", "The transition across r²SCAN+U's least direct gap, at the zone-boundary point k = (0, 0.5, 0), is forbidden or nearly so: its Kane energy 2|p|²/m is under 0.01 eV. The first transition at that point whose mean Kane energy is 1 eV or more lies 1.79 eV higher.", "The polarisations' onsets lie close together: their spread, from where one reaches 1 per μm to where all do, is 0.05 eV.", "Up to 12 eV, the mean ε₂, smoothed by 0.1 eV, has peaks of 2.6 at 7.1 eV, 4.4 at 8.2 eV and 2.8 at 9.7 eV.", "The remaining notes are on the crystal's structure and ground state.", "The magnetic order is undecided, since the lowest states are too close to rank with confidence.", "The gap depends on the order: in r²SCAN+U and on the same k-points, another state, with a net moment of 1.5 μB per formula unit, has a gap that is 0.09 eV narrower."]}, "run_times": {"this_property": ["HSE06 single point with band energies (36 atoms, 12 k-points, bands at 9 k-points, spin-polarised): 2.0 min on 16 vCPUs (AMD EPYC).", "r²SCAN+U single point with independent-particle optics (36 atoms, 72 k-points, 329 bands, k·p interpolation between the k-points, spin-polarised): 3.6 min on 16 vCPUs (AMD EPYC).", "r²SCAN+U single point with independent-particle optics (36 atoms, 72 k-points, 1 k-point for the optics, 131 empty bands, spin-polarised): 2.5 min on 16 vCPUs (AMD EPYC).", "Together these used 2.2 vCPU-hours."]}}